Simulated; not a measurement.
{"formula": "ZrCo", "space_group": "Pm-3m", "property": "a calculation that gave no result", "of": "an error bar on a formation energy", "method": {"name": "BEEF-vdW's ensemble, starting from the crystal as relaxed in r²SCAN", "program": "VASP 6.6.1", "settings": {"compare": "elements"}, "in_general": "The crystal, its elements and competing phases are relaxed in BEEF-vdW, a trained functional with an ensemble of variants (Wellendorff et al., 2012). Of our 124 nonmagnetic compounds, 65% had a measured enthalpy within one spread. BEEF-vdW's formation enthalpies were 0.18 eV per atom too shallow for insulators, 0.12 for carbides, nitrides and borides, and about right for intermetallics. The spread misses errors that all variants share, as in NiO. VASP gives the energies, their parts, forces and stresses, and ASE makes the ensemble's members from the parts. Our own scripts step the structures to their minima, take differences between phases, and work out the members' spread and shares."}, "notes": ["Its times may leave out other runs that it had begun."], "structure": {"cell": {"a": 3.209}, "sites": [["Zr", "1a", 0, 0, 0], ["Co", "1b", 0.5, 0.5, 0.5]], "relaxed_in": "r²SCAN", "starting_structure": "a measured one from the Crystallography Open Database"}, "notes_on_the_results": {"notes": ["The structure did not settle into a minimum."]}, "run_times": {"this_calculation": ["VASP, BEEF-vdW single point (2 atoms, 128 k-points, spin-polarised, light settings): 14 s on 16 vCPUs (AMD EPYC).", "The learned potential PET-OMat, finite-difference Hessian to precondition DFT's relaxation (2 atoms): 6 s on 4 vCPUs (AMD EPYC).", "VASP, BEEF-vdW relaxation, unconverged (2 atoms, 1,372 k-points, spin-polarised, 26 steps): 6.1 min on 16 vCPUs (AMD EPYC).", "Together these used 1.7 vCPU-hours."]}}